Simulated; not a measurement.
{"formula": "CsRbC2", "space_group": "Pnma", "property": "refractive index and optical absorption", "method": {"name": "r²SCAN by independent particles, moved to HSE06's gap, without excitons, local fields, phonons or spin–orbit coupling", "program": "dft", "known_error": "In our tests on 54 crystals with direct gaps over 1.2 eV, it missed the refractive index measured below the gap by 3% on average, while Abbe numbers were about a quarter too high, and absorption near the edge was often only half the measured."}, "notes": ["Local fields, which are strong in a molecule or a molecular ion, would lower the index most along its bonds, and can halve the birefringence.", "Coordinates of k are in the reciprocal axes of the conventional cell.", "The remaining notes are on the crystal's structure and ground state.", "The gap in r²SCAN is typically 20 to 30% too narrow, by our tests."], "values": {"refractive_index_at_long_wavelengths": 1.7, "electronic_permittivity": 2.9, "refractive_index_at_589_nm": 1.74, "refractive_index_at_589_nm_by_polarisation": {"along a": 1.68, "along b": 1.84, "along c": 1.69}, "birefringence_at_long_wavelengths": 0.145, "birefringence_at_589_nm": 0.163, "abbe_number": 27, "onset_of_direct_absorption_at_1_per_μm_eV": 4.9, "onset_above_band_gap_eV": 0.24, "onset_of_direct_absorption_at_10_per_μm_eV": 5.44, "direct_absorption_at_589_nm_per_μm": 0, "efficiency_of_an_ideal_solar_cell_0.5_μm_thick_by_direct_absorption_percent": 0.0}, "structure": {"cell": {"a": 8.257, "b": 5.997, "c": 9.51}, "sites": [["Cs", "4c", 0.0292, 0.25, 0.1761], ["Rb", "4c", 0.1387, 0.25, 0.5885], ["C", "8d", 0.2371, 0.6449, 0.3941]], "relaxed_in": "r²SCAN", "starting_structure": "a calculated one from the Materials Project"}, "ground_state": {"method": "r²SCAN", "program": "dft", "energy_above_hull_meV_per_atom": 222, "magnetic_order": "none"}, "notes_on_the_results": {"notes": ["Every transition is moved up by 0.85 eV, which makes the least direct gap 4.68 eV, as in HSE06. The band gap in HSE06 is 4.65 eV, and without phonons nothing is absorbed between the two.", "The transition across r²SCAN's least direct gap, at a point near k = (0, 0.47, 0.31), is weak: its Kane energy 2|p|²/m is 0.04 eV, as a mean over polarisations (0.02 along a, 0.05 along b and 0.04 along c). Several states lie at each end, and the Kane energy is summed over those at one end. The first transition at that point whose mean Kane energy is 1 eV or more lies 0.75 eV higher.", "The polarisations' onsets lie close together: their spread, from where one reaches 1 per μm to where all do, is 0.03 eV.", "Up to 12 eV, the mean ε₂, smoothed by 0.1 eV, has peaks of 4.2 at 6.4 eV and 3.0 at 8.0 eV.", "The onsets share the error of HSE06's gap. In our tests on crystals other than halides to which it gave 4 to 6 eV, HSE06 missed 14 measured band gaps by 0.4 eV on average, nearly always too narrow, and 28 edges of absorption by as much, either way."]}, "run_times": {"this_property": ["HSE06 single point with band energies (16 atoms, 18 k-points, bands at 9 k-points): 22 s on 16 vCPUs (AMD EPYC).", "r²SCAN single point with independent-particle optics (16 atoms, 54 k-points, 135 bands, k·p interpolation between the k-points): 63 s on 4 vCPUs (AMD EPYC).", "r²SCAN single point with independent-particle optics (16 atoms, 54 k-points, 1 k-point for the optics, 41 empty bands): 26 s on 4 vCPUs (AMD EPYC).", "Together these used 12 vCPU-minutes."]}}